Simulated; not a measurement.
{"material": "amorphous SiO₂/largely crystalline HfO₂ with an oxide layer of 75% Mg and 25% Y", "family": "dipole layers between amorphous silica and largely crystalline hafnia", "design": {"dopant": "Mg", "codopant": "Y", "share": 25}, "added_cations_1e14_per_cm2": {"Mg": 5.44, "Y": 1.81}, "method": "Learned potentials made this structure. NEP89 quenched the two films, and PET-MAD relaxed them, and then, with every mass set to 25 u, melted the middle of the stack at 5000 K, held it at 3200 K for 4.5 ps, cooled it to 1400 K in 9 ps and then to 100 K, and relaxed it. r²SCAN at 500 eV (PAW, Γ point, dipole correction) then relaxed it for up to 12 steps, towards 0.12 eV/Å. Atoms tagged 0 stayed where the potentials put them, and those tagged 2 moved as one body. The undoped stacks' and crystalline oxides' values were calculated beforehand in the DFT code, with the same PAW files. A threshold shift is the vacuum step of a blank, which is the same stack with a layer of HfO₂, less this stack's.", "check_against_measurements": "This method missed its check: for six elements, differences between mean shifts were 0.32 V off, where 0.25 was allowed and predicting no change gives 0.44. That supports a large change's direction, and not its size. The other quantities are unchecked. Measured with Y alone, in other stacks: −0.14 V for 0.1 nm of its oxide, and −0.22 V for 0.7 nm (Zheng et al., IEEE Transactions on Electron Devices, 2022).", "limits": "There is no silicon channel, gate metal or fixed charge, and the layer was put at the interface by hand. The potentials have no explicit long-range electrostatics. PET-MAD's energies favour large dipoles more than r²SCAN's do, so it probably exaggerates differences between layers. The slab's free faces can set its gap. The melt's height is fixed by an assumed volume for each oxide, which the added thickness mostly repeats.", "note": "This is one small glass. Its step scatters from glass to glass by 0.6 to 1.2 V, depending on the layer, so only the mean of many is a prediction. A state's shares are as the DFT code divides it among the atoms, and another division would give other shares.", "zero_of_the_shifts": "The blank only adds HfO₂ to HfO₂, which should shift nothing, yet its vacuum step lies 0.26 ± 0.05 V from that of the stack with no layer, for an unknown cause. So the zero of these shifts is unsure by about that much, and those from the blank were mostly more negative than the measured ones.", "threshold_shift_of_all_cells_V": {"mean": -0.3, "standard_error": 0.068, "cells": 128, "mean_from_the_stack_with_no_layer": -0.035}, "r2SCAN": {"vacuum_step_hafnia_less_silica_eV": -1.356, "slab_gap_eV": 4.052, "highest_filled_state_shares": {"O": 0.94, "Si": 0.01, "Hf": 0.03, "Mg": 0.02, "Y": 0.0}, "lowest_empty_state_shares": {"O": 0.4, "Si": 0.0, "Hf": 0.6, "Mg": 0.0, "Y": 0.0}, "threshold_shift_V": 0.329, "largest_force_left_eV_per_angstrom": 0.107, "dopants": {"Mg": {"effective_coordination_number": 4.24, "oxygen_bond_angstrom": 2.034, "share_of_its_oxygens_on_Si": 0.42, "share_of_its_oxygens_on_Hf": 0.58}, "Y": {"effective_coordination_number": 4.79, "oxygen_bond_angstrom": 2.212, "share_of_its_oxygens_on_Si": 0.55, "share_of_its_oxygens_on_Hf": 0.45}}, "Si_O_Si_bridges": 42, "oxygens_on_one_Si": 12, "O_O_bonds": 0}, "structure_from_the_learned_potentials": {"cell_angstrom": [10.5, 10.5, 28.0], "elements": "O Si O Si O O O O O O Si O Si O O O O Si O Si O O O Si O O Si O O O O Si Si Si O O Si O Si O O O O O O O Si Si Si O Si O Si Si O Si O O O O Si O Si Si O O O O O O Si O O Hf O O O O O O O Hf O O Hf O O Hf Hf Hf Hf O O O O O Hf O O O O O Hf O Hf Hf Hf O Hf O Hf Hf O O O Hf O Hf Hf O O O O Hf O O O O O O Hf O O Hf O O Hf O O Hf Hf O O O Mg Y O O O Y Mg O Mg Mg Mg O O O O Mg O", "tags": "10001100010110110101101110011001111100011100111000100111100001000000010011211212221112221112221121211221212112211211211221221222211222112112221111111111111111111", "positions_angstrom": [[0.929, 2.962, 10.353], [8.499, 0.38, 6.37], [6.005, 5.307, 7.962], [9.253, 5.872, 6.905], [8.122, 3.414, 14.972], [6.856, 3.46, 9.92], [2.183, 1.842, 8.151], [8.112, 10.235, 7.813], [0.698, 2.908, 6.23], [6.051, 9.012, 9.291], [9.8, 2.844, 7.077], [9.948, 6.383, 10.802], [0.975, 1.782, 9.256], [5.594, 0.103, 7.344], [2.753, 3.902, 11.839], [7.47, 5.078, 11.873], [1.512, 9.627, 7.819], [6.952, 9.357, 10.632], [10.091, 1.973, 8.414], [9.426, 7.471, 9.684], [4.365, 4.231, 9.675], [7.318, 10.379, 5.358], [7.151, 0.417, 10.041], [4.153, 4.45, 11.276], [9.156, 1.284, 14.264], [7.854, 5.862, 6.073], [1.434, 7.113, 6.056], [9.9, 5.677, 16.861], [2.567, 8.602, 9.817], [1.994, 0.681, 5.79], [9.397, 4.352, 7.444], [1.241, 9.381, 10.46], [9.58, 0.144, 15.357], [1.267, 3.298, 11.891], [9.7, 6.706, 13.429], [3.55, 8.062, 13.35], [5.011, 2.874, 6.155], [5.503, 6.865, 5.855], [4.252, 7.87, 5.863], [8.118, 8.13, 10.439], [1.667, 6.509, 12.395], [1.143, 0.446, 10.11], [9.069, 6.907, 8.168], [4.816, 9.271, 5.147], [10.492, 8.658, 9.711], [4.155, 6.042, 11.621], [6.88, 3.641, 11.579], [2.5, 8.381, 8.211], [2.096, 2.129, 6.546], [8.59, 2.023, 6.348], [3.228, 6.522, 12.906], [5.71, 4.23, 5.574], [5.738, 3.947, 8.838], [0.137, 6.061, 12.268], [5.304, 3.593, 12.024], [7.667, 2.111, 14.095], [0.138, 4.423, 12.435], [1.685, 7.072, 7.675], [0.053, 6.23, 5.937], [9.991, 10.393, 6.064], [1.025, 9.971, 6.289], [1.37, 2.433, 18.341], [6.66, 10.376, 8.525], [6.28, 5.552, 6.361], [3.852, 8.416, 7.329], [5.303, 1.534, 5.273], [3.381, 3.003, 6.121], [5.571, 2.79, 7.7], [1.128, 8.597, 5.461], [1.123, 2.254, 13.071], [5.718, 0.02, 5.72], [2.946, 6.941, 5.37], [9.518, 3.17, 17.922], [8.052, 9.327, 17.534], [6.362, 9.178, 21.033], [0.656, 10.342, 15.266], [1.285, 7.704, 18.65], [6.359, 3.931, 21.035], [6.574, 2.998, 17.651], [8.112, 3.605, 22.846], [8.111, 8.856, 22.846], [4.609, 5.045, 21.328], [2.813, 4.92, 17.331], [1.019, 0.031, 19.144], [9.987, 1.431, 18.699], [9.86, 9.179, 21.03], [1.118, 1.162, 22.793], [8.11, 10.294, 21.32], [0.807, 4.148, 17.334], [2.804, 1.13, 18.75], [6.385, 6.545, 18.682], [9.863, 1.204, 20.839], [4.612, 1.162, 22.792], [2.858, 3.932, 21.035], [7.644, 2.517, 12.494], [6.516, 1.06, 14.449], [4.612, 10.292, 21.321], [4.616, 10.491, 19.214], [1.109, 3.602, 22.853], [1.305, 7.969, 15.198], [8.156, 7.943, 19.016], [6.361, 6.455, 20.844], [2.86, 7.708, 22.425], [5.889, 5.484, 16.874], [2.86, 2.456, 22.42], [4.645, 3.871, 17.29], [9.861, 2.458, 22.421], [9.872, 8.3, 17.161], [1.447, 8.854, 16.982], [1.106, 8.856, 22.847], [1.11, 5.043, 21.328], [9.833, 6.736, 18.69], [6.47, 8.023, 17.192], [2.863, 1.209, 20.833], [8.146, 0.326, 19.15], [2.975, 6.473, 18.69], [4.606, 3.603, 22.849], [4.733, 9.19, 17.536], [2.091, 9.396, 13.818], [9.864, 3.928, 21.034], [8.104, 1.166, 22.79], [0.983, 5.281, 19.184], [1.117, 6.415, 22.797], [1.109, 10.295, 21.32], [8.103, 5.388, 19.049], [2.865, 6.458, 20.841], [2.859, 9.183, 21.038], [9.86, 6.454, 20.843], [8.112, 6.414, 22.799], [6.717, 7.416, 14.3], [6.203, 1.437, 18.759], [6.359, 1.205, 20.834], [4.612, 8.852, 22.846], [6.362, 7.706, 22.425], [4.35, 2.452, 18.743], [6.339, 0.096, 17.316], [9.861, 7.711, 22.422], [4.688, 5.194, 19.19], [4.669, 7.729, 19.009], [6.359, 2.457, 22.418], [8.113, 5.044, 21.326], [4.611, 6.412, 22.803], [2.92, 10.319, 17.216], [4.01, 2.581, 15.905], [6.647, 9.456, 14.271], [4.918, 7.015, 15.296], [6.696, 9.183, 12.187], [3.258, 7.726, 16.981], [9.388, 0.534, 16.958], [7.658, 7.018, 12.512], [10.115, 3.163, 14.147], [0.932, 3.38, 15.544], [2.364, 2.291, 14.684], [8.04, 4.114, 16.951], [9.957, 7.195, 15.373], [3.093, 0.514, 14.145], [3.657, 5.648, 14.177], [1.202, 9.31, 12.06], [4.964, 9.341, 15.484], [4.718, 0.844, 15.188], [8.482, 9.424, 15.275]]}, "structure_after_r2SCAN": {"cell_angstrom": [10.5, 10.5, 28.0], "elements": "O Si O Si O O O O O O Si O Si O O O O Si O Si O O O Si O O Si O O O O Si Si Si O O Si O Si O O O O O O O Si Si Si O Si O Si Si O Si O O O O Si O Si Si O O O O O O Si O O Hf O O O O O O O Hf O O Hf O O Hf Hf Hf Hf O O O O O Hf O O O O O Hf O Hf Hf Hf O Hf O Hf Hf O O O Hf O Hf Hf O O O O Hf O O O O O O Hf O O Hf O O Hf O O Hf Hf O O O Mg Y O O O Y Mg O Mg Mg Mg O O O O Mg O", "tags": "10001100010110110101101110011001111100011100111000100111100001000000010011211212221112221112221121211221212112211211211221221222211222112112221111111111111111111", "positions_angstrom": [[0.963, 3.034, 10.253], [8.499, 0.38, 6.37], [6.005, 5.307, 7.962], [9.253, 5.872, 6.905], [8.066, 3.359, 14.845], [6.878, 3.475, 9.884], [2.183, 1.842, 8.151], [8.112, 10.235, 7.813], [0.698, 2.908, 6.23], [6.061, 8.994, 9.256], [9.8, 2.844, 7.077], [9.9, 6.367, 10.718], [0.978, 1.788, 9.238], [5.594, 0.103, 7.344], [2.776, 3.804, 11.854], [7.512, 5.071, 11.832], [1.512, 9.627, 7.819], [6.928, 9.369, 10.602], [10.091, 1.973, 8.414], [9.41, 7.502, 9.652], [4.35, 4.158, 9.658], [7.318, 10.379, 5.358], [7.104, 0.436, 10.033], [4.146, 4.396, 11.254], [9.088, 1.229, 14.107], [7.854, 5.862, 6.073], [1.434, 7.113, 6.056], [9.849, 5.614, 16.672], [2.556, 8.618, 9.814], [1.994, 0.681, 5.79], [9.397, 4.352, 7.444], [1.216, 9.395, 10.427], [9.509, 0.078, 15.176], [1.255, 3.28, 11.807], [9.686, 6.665, 13.334], [3.5, 8.038, 13.185], [5.011, 2.874, 6.155], [5.503, 6.865, 5.855], [4.252, 7.87, 5.863], [8.127, 8.181, 10.424], [1.63, 6.491, 12.187], [1.137, 0.472, 10.123], [9.069, 6.907, 8.168], [4.816, 9.271, 5.147], [10.478, 8.68, 9.661], [4.122, 5.999, 11.516], [6.901, 3.649, 11.529], [2.5, 8.381, 8.211], [2.096, 2.129, 6.546], [8.59, 2.023, 6.348], [3.161, 6.506, 12.757], [5.71, 4.23, 5.574], [5.738, 3.947, 8.838], [0.103, 6.032, 12.158], [5.336, 3.605, 12.008], [7.613, 2.063, 13.966], [0.131, 4.404, 12.348], [1.685, 7.072, 7.675], [0.053, 6.23, 5.937], [9.991, 10.393, 6.064], [1.025, 9.971, 6.289], [1.291, 2.37, 18.137], [6.66, 10.376, 8.525], [6.28, 5.552, 6.361], [3.852, 8.416, 7.329], [5.303, 1.534, 5.273], [3.381, 3.003, 6.121], [5.571, 2.79, 7.7], [1.128, 8.597, 5.461], [1.024, 2.182, 12.916], [5.718, 0.02, 5.72], [2.946, 6.941, 5.37], [9.454, 3.11, 17.742], [7.968, 9.269, 17.328], [6.275, 9.113, 20.811], [0.584, 10.285, 15.092], [1.195, 7.64, 18.474], [6.272, 3.866, 20.812], [6.501, 2.958, 17.474], [8.025, 3.54, 22.623], [8.025, 8.791, 22.624], [4.523, 4.98, 21.106], [2.742, 4.872, 17.133], [0.946, -0.051, 18.899], [9.916, 1.372, 18.492], [9.774, 9.114, 20.807], [1.031, 1.098, 22.57], [8.023, 10.229, 21.097], [0.746, 4.086, 17.141], [2.731, 1.083, 18.531], [6.305, 6.498, 18.468], [9.777, 1.139, 20.616], [4.525, 1.098, 22.57], [2.771, 3.867, 20.813], [7.663, 2.487, 12.374], [6.443, 1.03, 14.289], [4.525, 10.228, 21.098], [4.536, 10.437, 18.999], [1.022, 3.538, 22.63], [1.288, 7.934, 15.073], [8.068, 7.879, 18.806], [6.274, 6.39, 20.621], [2.773, 7.644, 22.202], [5.807, 5.444, 16.679], [2.773, 2.391, 22.198], [4.578, 3.829, 17.104], [9.774, 2.393, 22.198], [9.791, 8.241, 16.973], [1.366, 8.834, 16.85], [1.02, 8.791, 22.624], [1.024, 4.978, 21.105], [9.754, 6.679, 18.488], [6.379, 7.983, 16.987], [2.776, 1.144, 20.61], [8.06, 0.259, 18.933], [2.895, 6.417, 18.485], [4.52, 3.538, 22.626], [4.651, 9.139, 17.345], [2.077, 9.389, 13.715], [9.777, 3.863, 20.811], [8.017, 1.101, 22.568], [0.905, 5.217, 18.975], [1.03, 6.35, 22.574], [1.023, 10.23, 21.097], [8.018, 5.316, 18.821], [2.778, 6.394, 20.618], [2.772, 9.118, 20.816], [9.774, 6.39, 20.62], [8.026, 6.35, 22.576], [6.62, 7.37, 14.172], [6.128, 1.378, 18.54], [6.272, 1.14, 20.612], [4.525, 8.788, 22.624], [6.275, 7.642, 22.202], [4.27, 2.394, 18.528], [6.252, 0.057, 17.089], [9.774, 7.646, 22.2], [4.608, 5.135, 18.979], [4.599, 7.676, 18.821], [6.272, 2.393, 22.196], [8.026, 4.98, 21.103], [4.524, 6.347, 22.58], [2.852, 10.294, 16.988], [3.943, 2.558, 15.714], [6.533, 9.418, 14.145], [4.821, 6.954, 15.143], [6.617, 9.164, 12.134], [3.174, 7.691, 16.827], [9.316, 0.476, 16.767], [7.643, 7.023, 12.447], [10.044, 3.104, 13.982], [0.879, 3.339, 15.351], [2.333, 2.308, 14.47], [7.982, 4.069, 16.81], [9.989, 7.1, 15.238], [3.048, 0.534, 13.936], [3.518, 5.62, 14.038], [1.11, 9.27, 12.019], [4.833, 9.303, 15.291], [4.644, 0.82, 15.016], [8.392, 9.381, 15.095]]}, "run_times": ["melt and quench of 2 cells with the learned potential PET-MAD, 64 runs (161 atoms): 2,203 to 5,291 s each on 4 vCPUs (AMD EPYC, Intel Xeon).", "r²SCAN relaxation, 128 runs (161 atoms): 107 to 1,640 s each on 16 vCPUs (AMD EPYC, Intel Xeon).", "HSE06 single point, 4 runs (161 atoms): 355 to 599 s each on 16 vCPUs (AMD EPYC)."]}